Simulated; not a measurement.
{"formula": "HoPd2Sn", "space_group": "Fm-3m", "property": "surface energy and work function", "of": {"face": "(1 0 0)", "termination": "half a plane of Pd, with HoSn at 1.68 Å beneath it as cut"}, "method": {"name": "r²SCAN on a slab", "program": "our DFT code", "known_error": "In our r²SCAN tests, work functions were 0.2 eV too low on average and up to 0.7 (37 faces of 16 crystals), and five elements' mean surface energies within 21% of measurement; compounds' are untested."}, "notes": ["The surface stress is rough: in our test on one face of a metal, it went from 0.8 to 1.9 N/m with the mesh and the thickness.", "The cut leaves half of one plane on each side, and a face that ends in a whole plane can have very different values.", "The cut breaks 26.6 Pd–Pd (3.36 Å), 17.7 Ho–Pd (2.91 Å), 17.7 Pd–Sn (2.91 Å) and 8.9 Ho–Sn (3.36 Å) bonds per nm², for the two new faces together.", "The slab is bare and stoichiometric. A learned potential (PET-OMat) chose its cut and starting positions, from which r²SCAN relaxed it. A reconstruction may have been missed, and no other thickness was tried.", "The values leave out spin–orbit coupling.", "The remaining notes are on the crystal's structure and ground state.", "A real form can lie above another if it is made at high pressure or temperature. DFT can also misrank two forms, as r²SCAN puts rutile above anatase, and hcp Co above bcc.", "Ho is calculated as trivalent, with its 4f electrons held in the core, so their moment and levels are left out. Its PAW file is pslibrary's, regenerated with an added f projector that was set by agreement with VASP.", "The ground state's values with spin–orbit coupling are our DFT code's without it, plus the changes that VASP finds in r²SCAN, since our DFT code can't add it with our PAW files that hold 4f electrons in the core."], "structure": {"cell": {"a": 6.716}, "sites": [["Ho", "4a", 0, 0, 0], ["Pd", "8c", 0.25, 0.25, 0.25], ["Sn", "4b", 0.5, 0.5, 0.5]], "relaxed_in": "r²SCAN", "starting_structure": "a measured one from the Crystallography Open Database", "slab": {"atoms": 20, "thickness_A": 16.8, "surface_cell": {"a": 4.75, "b": 4.75, "gamma": 90.0}}}, "values": {"surface_energy_J_per_m2": 1.33, "work_function_eV": 4.09, "tensile_surface_stress_averaged_over_directions_N_per_m": 0.8, "outer_atoms_move_out_from_slab_middle_A": {"Pd": -0.34}}, "ground_state": {"method": "r²SCAN", "program": "our DFT code", "energy_above_hull_meV_per_atom": 9, "magnetic_order_without_4f_moments": "none"}, "notes_on_the_results": {"notes": ["Another cut of this face gives 1.3 J/m², as the mean of its two sides.", "The remaining notes are on the crystal's structure and ground state.", "The crystal lies 9 meV per atom above another structure of this formula, one from Alexandria in space group P6_3/mmc."]}, "run_times": {"this_property": ["The learned potential PET-OMat, first guess at the structure, which DFT may not use (4 atoms): 11 s on 4 vCPUs (AMD EPYC).", "The learned potential PET-OMat, screening and relaxations of candidate slabs, 3 runs (at most 112 atoms): from 35 s (1 face) to 99 s (8 faces) on 16 vCPUs (AMD EPYC), summing to 3.0 min.", "Our DFT code, r²SCAN relaxation in a fixed cell, 6 runs (cell with vacuum): from 11 s (16 atoms, 64 k-points, 5 steps) to 65 s (32 atoms, 40 k-points, 5 steps) on 16 vCPUs (AMD EPYC), summing to 3.8 min.", "Our DFT code, r²SCAN single point, 7 runs: from 26 s (16 atoms, 144 k-points, cell with vacuum) to 62 s (32 atoms, 84 k-points, cell with vacuum) on 16 vCPUs (AMD EPYC), summing to 4.7 min.", "Our DFT code, r²SCAN single point, 3 runs (4 atoms): from 38 s (2,448 k-points) to 81 s (3,024 k-points) on 4 vCPUs (AMD EPYC), summing to 2.8 min.", "Together these used 3.3 vCPU-hours.", "These runs were for 6 cuts of its faces together."]}}